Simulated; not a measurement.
{"formula": "La2O2Se", "space_group": "I4/mmm", "property": "infrared spectrum", "method": {"name": "r²SCAN, from the harmonic vibrations at Γ and the Born charges", "program": "dft", "known_error": "In our tests of r²SCAN on 200 measured infrared and Raman lines of 41 crystals, half of the frequencies were within 1.6% and nine in ten within 7%, soft ones worst, but no intensity was compared with a measurement."}, "notes": ["By symmetry, the optical modes are A1g + B1g + 2Eg, seen in Raman spectra alone; and 2A2u + 2Eu, seen in infrared spectra alone.", "Only a few kinds of bond are examined in naming a mode's motion, so it may also stretch others.", "The lines are at their harmonic, transverse frequencies. Stability away from Γ wasn't calculated. Intensities are areas, averaged over directions and for a mole of the formula as it's written. A relative one has the largest as 100, and is null where symmetry forbids the line. Brackets give the direction of the field that is absorbed. Only the main shares of the kinetic energy are given.", "The remaining notes are on the crystal's structure and ground state.", "The gap in r²SCAN is typically 20 to 30% too narrow, by our tests."], "values": {"infrared_active_lines": 4, "strongest_line_cm-1": 307, "its_intensity_km_per_mol": 2692, "total_intensity_km_per_mol": 4313, "highest_polar_longitudinal_frequency_cm-1": 549, "lines": [{"frequency_cm-1": 72, "symmetry": "Eu (⊥ c)", "relative_intensity": 13, "raman_active": false, "kinetic_energy": "Se 79%, La 20%"}, {"frequency_cm-1": 103, "symmetry": "A2u (∥ c)", "relative_intensity": 7, "raman_active": false, "kinetic_energy": "Se 78%, La 22%"}, {"frequency_cm-1": 113, "symmetry": "Eg", "relative_intensity": null, "raman_active": true, "kinetic_energy": "La 100%"}, {"frequency_cm-1": 209, "symmetry": "A1g", "relative_intensity": null, "raman_active": true, "kinetic_energy": "La 100%"}, {"frequency_cm-1": 304, "symmetry": "B1g", "relative_intensity": null, "raman_active": true, "kinetic_energy": "O 100%", "motion": "stretches La–O"}, {"frequency_cm-1": 307, "symmetry": "Eu (⊥ c)", "relative_intensity": 100, "raman_active": false, "kinetic_energy": "O 91%", "motion": "stretches La–O"}, {"frequency_cm-1": 438, "symmetry": "A2u (∥ c)", "relative_intensity": 40, "raman_active": false, "kinetic_energy": "O 92%", "motion": "stretches La–O"}, {"frequency_cm-1": 447, "symmetry": "Eg", "relative_intensity": null, "raman_active": true, "kinetic_energy": "O 100%", "motion": "stretches La–O"}]}, "structure": {"cell": {"a": 4.024, "c": 12.777}, "sites": [["La", "4e", 0, 0, 0.3473], ["O", "4d", 0, 0.5, 0.25], ["Se", "2a", 0, 0, 0]], "relaxed_in": "r²SCAN", "starting_structure": "a calculated one from the Alexandria database"}, "ground_state": {"method": "r²SCAN", "program": "dft", "energy_above_hull_meV_per_atom": 0, "magnetic_order": "none"}, "notes_on_the_results": {"notes": ["The Born charges, as means over directions and each element's atoms, are 4.29 for La, −3.00 for O and −2.59 for Se."]}, "run_times": {"this_property": ["r²SCAN DFPT Γ-point phonons, permittivity and Born charges with their ground state (5 atoms, 100 k-points, further k-points of its own for the field's response): 54 s on 4 vCPUs (Intel Xeon)."]}}